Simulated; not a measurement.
{"formula": "C9H3Cl3O3", "space_group": "P2_12_12_1", "property": "Bader charges", "method": {"name": "r²SCAN+rVV10, with Bader's analysis of the density", "program": "our DFT code", "known_error": "In our tests on over 100 crystals, our DFT code's and VASP's mean charges of an element differed by 0.01 e in the median, and by about 0.3 e at most, in perchlorates, where our DFT code's match a calculation with all the electrons."}, "notes": ["Sites are numbered by element in the order of the structure's list, and are given only where an element's atoms differ by 0.05 e or more.", "A Bader charge is not an oxidation state: in a salt it's usually smaller, and in an alloy it also counts how the atoms share the space.", "Our own script averages the atoms' charges, and gives any maximum of the density on a bond between two like atoms of a non-metal or metalloid to those atoms.", "The remaining notes are on the crystal's structure and ground state.", "In a crystal of molecules, the gap in r²SCAN+rVV10 was typically 35 to 45% narrower than by G₀W₀ in our tests."], "caution": "The crystal's structure or ground state is in some doubt; see the notes after the results.", "values": {"mean_charges_e": {"C": 0.42, "H": 0.14, "O": -1.16, "Cl": -0.22}, "charges_of_unlike_sites_e": {"C1": 0.03, "C2": 1.19, "C3": 0.04, "C4": 0.01, "C5": 1.21, "C6": 0.01, "C7": 1.2, "C8": 0.01, "C9": 0.04}, "mean_basin_volumes_Å3": {"C": 8.9, "H": 5.6, "O": 18.1, "Cl": 30.1}}, "structure": {"cell": {"a": 6.255, "b": 7.991, "c": 19.513}, "sites": [["C", "4a", 0.0273, 0.0028, 0.1158], ["C", "4a", 0.0494, 0.748, 0.9337], ["C", "4a", 0.0603, 0.7331, 0.1701], ["C", "4a", 0.1346, 0.1844, 0.3585], ["C", "4a", 0.1335, 0.1631, 0.0997], ["C", "4a", 0.142, 0.8914, 0.1569], ["C", "4a", 0.1718, 0.6073, 0.2125], ["C", "4a", 0.1704, 0.4573, 0.4107], ["C", "4a", 0.249, 0.2963, 0.3988], ["H", "4a", 0.1943, 0.0596, 0.3489], ["H", "4a", 0.2053, 0.07, 0.6777], ["H", "4a", 0.2622, 0.5431, 0.4419], ["O", "4a", 0.0586, 0.1547, 0.5334], ["O", "4a", 0.1229, 0.4638, 0.2177], ["O", "4a", 0.1865, 0.803, 0.614], ["Cl", "4a", 0.0265, 0.8099, 0.4464], ["Cl", "4a", 0.0306, 0.4608, 0.5761], ["Cl", "4a", 0.1054, 0.314, 0.7605]], "relaxed_in": "r²SCAN+rVV10", "starting_structure": "a measured one from the Crystallography Open Database"}, "ground_state": {"method": "r²SCAN+rVV10", "program": "our DFT code", "energy_above_hull_meV_per_atom": 213, "magnetic_order": "none"}, "notes_on_the_results": {"notes": ["The remaining notes are on the crystal's structure and ground state.", "The crystal's relaxation moved far from the starting structure.", "Its volume ends 9% smaller and its cell's c ends 8% shorter than in the measured structure from which it began. The calculation leaves out thermal and zero-point expansion."]}, "run_times": {"this_property": ["Our DFT code, r²SCAN+rVV10 single point with Bader charges (72 atoms, 40 k-points): 63 s on 16 vCPUs (Intel Xeon)."]}}